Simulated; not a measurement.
{"formula": "K6Co2O5", "space_group": "P4_2/mnm", "property": "a calculation that gave no result", "of": {"calculation": "a slab", "settings": {"faces": 3, "most_electrons": 3000, "hybrid_electrons": 1650, "states": true, "thickness": 12, "hybrid": true}, "face": "(1 1 1)", "cut": "2 of 2"}, "method": {"name": "a slab, for the crystal as relaxed in r²SCAN+U (U = 2.3 eV on Co)", "program": "dft"}, "notes": ["The remaining notes are on the crystal's structure and ground state.", "In our tests on oxides, the gap in r²SCAN with a U missed measured ones by 0.5 eV on average, and was about as often too wide as too narrow.", "r²SCAN+U can choose the wrong magnetic order, or give one to a crystal that really has none."], "caution": "Some of these results are doubtful; see the notes after them.", "structure": {"cell": {"a": 6.545, "c": 11.919}, "sites": [["K", "4d", 0, 0.5, 0.25], ["K", "4e", 0, 0, 0.2182], ["K", "4f", 0.3204, 0.3204, 0], ["Co", "4g", 0.2076, 0.7924, 0], ["O", "2a", 0, 0, 0], ["O", "8j", 0.2094, 0.2094, 0.3617]], "relaxed_in": "r²SCAN+U (U = 2.3 eV on Co)", "starting_structure": "a measured one from the Crystallography Open Database"}, "ground_state": {"method": "r²SCAN+U", "program": "dft", "energy_above_hull_meV_per_atom": 0, "magnetic_order": "antiferromagnetic"}, "notes_on_the_results": {"notes": ["Those differ slightly, which adds to the error of any difference between the runs, and can by itself fail a check.", "The slab of (1 1 1) gave no values. A run needed more time or memory than it was given."]}, "run_times": {"this_calculation": ["The learned potential PET-OMat, first guess at the structure, which DFT may not use (26 atoms): 12 s on 4 vCPUs (Intel Xeon).", "The learned potential PET-OMat, screening and relaxations of candidate slabs, 4 runs: from 2.4 min (at most 96 atoms, 1 face) to 6.4 min (at most 200 atoms, 5 faces) on 16 vCPUs, summing to 19 min.", "r²SCAN+U single point, 18 runs (spin-polarised): from 29 s (26 atoms, 32 k-points) to 23 min (130 atoms, 9 k-points, cell with vacuum) on 16 vCPUs, summing to 90 min.", "r²SCAN+U relaxation in a fixed cell, 12 runs (spin-polarised): from 2.0 min (26 atoms, 32 k-points, 7 steps) to 28 min (130 atoms, 6 k-points, cell with vacuum, 7 steps) on 16 vCPUs, summing to 2.6 h.", "r²SCAN+U single point with band energies, 3 runs (130 atoms, bands at 14 k-points, spin-polarised, cell with vacuum): from 16 min (6 k-points) to 24 min (12 k-points) on 16 vCPUs (Intel Xeon), summing to 60 min.", "r²SCAN+U single point with band energies (26 atoms, 18 k-points, bands at 1 k-point, spin-polarised): 50 s on 4 vCPUs (Intel Xeon).", "HSE06 single point with band energies (26 atoms, 18 k-points, bands at 1 k-point, spin-polarised): 2.0 min on 16 vCPUs (Intel Xeon).", "HSE06 single point, with its SCF unconverged, 3 runs (78 atoms, 4 k-points, spin-polarised, cell with vacuum): 26 to 38 min each on 32 vCPUs (Intel Xeon), summing to 1.7 h.", "HSE06 single point, 2 runs (78 atoms, 4 k-points, spin-polarised, cell with vacuum): 6.0 to 6.8 h each on 32 vCPUs (Intel Xeon).", "r²SCAN+U single point, with its SCF unconverged (130 atoms, 9 k-points, spin-polarised, cell with vacuum): 3.2 h on 32 vCPUs (Intel Xeon).", "r²SCAN+U single point, 2 runs (130 atoms, spin-polarised, cell with vacuum): 40 min (6 k-points) and 8.2 h (9 k-points) on 32 vCPUs.", "r²SCAN+U single point, out of memory (130 atoms, 36 k-points, spin-polarised, cell with vacuum): 1.9 min on 32 vCPUs (Intel Xeon).", "HSE06 single point, unfinished (78 atoms, 4 k-points, spin-polarised, cell with vacuum): 5.0 h on 32 vCPUs (Intel Xeon).", "Together these used 1100 vCPU-hours."]}}